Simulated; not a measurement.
{"formula": "Cs3Bi2I6Cl3", "space_group": "P-3m1", "property": "the band gap in LAK, TASK, mTASK or HLE17, semilocal stand-ins for a hybrid", "method": {"name": "a meta-GGA made for gaps, starting from the crystal as relaxed in r²SCAN+rVV10", "program": "VASP 6.6.1", "settings": {"functional": "HLE17"}, "run_in": "HLE17", "in_general": "Each meta-GGA is self-consistent on the ground state's structure and magnetic order, without spin–orbit coupling. Against measured gaps, our mean signed errors for s–p semiconductors and for insulators over 4.5 eV were: TASK +0.1 and −0.5 eV, mTASK +0.4 and +0.5, LAK −0.2 and −2.4, HLE17 −0.3 and −1.7, and r²SCAN −0.6 and −2.5. All were low for oxides with empty d shells, and TASK averaged −0.7 in oxides and fluorides. VASP gives the levels, and our own scripts find the band edges. Any check in GPAW calls Libxc through a wrapper of our own for LAK and HLE17, and makes some of its PAW files afresh.", "caveats": ["HLE17's authors scaled its exchange and correlation empirically, partly to match semiconductors' measured band gaps, and this crystal may have been among those used."]}, "values": {"band_gap_in_HLE17_in_eV": 2.55, "excess_of_the_least_direct_gap_over_the_band_gap_in_HLE17_in_eV": 0.03}, "structure": {"cell": {"a": 8.231, "c": 9.941}, "sites": [["Cs", "1a", 0, 0, 0], ["Cs", "2d", "1/3", "2/3", 0.3148], ["Bi", "2d", "1/3", "2/3", 0.8353], ["I", "6i", 0.163, 0.837, 0.67], ["Cl", "3e", 0.5, 0, 0]], "relaxed_in": "r²SCAN+rVV10", "starting_structure": "a calculated one, made by putting other elements into a structure from the Materials Project or the Crystallography Open Database and relaxing it with the learned potential PET-OMat"}, "notes_on_the_results": {"notes": ["Band gap in HLE17, by VASP, on the structure that r²SCAN+rVV10 gave: 2.55 eV, indirect, from A to Γ. The least direct gap is 2.58 eV, at Γ.", "Band gap in r²SCAN+rVV10 itself, by our DFT code in the ground state: 2.26 eV, indirect, from a point near k = (0.12, 0.08, 0) to Γ. Here k is in the reciprocal axes of the conventional cell."]}, "run_times": {"this_calculation": ["VASP, HLE17 ground state and band-edge search (14 atoms, 18 k-points): 7.0 min on 16 vCPUs (Intel Xeon)."]}}